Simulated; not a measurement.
{"formula": "Sc4Ni2PdIn", "space_group": "R-3m", "property": "optical response and colour of a metal", "method": {"name": "r²SCAN", "program": "dft", "known_error": "In our tests on 21 metals, its reflectance near 633 nm missed the measured one by 4 percentage points in the median, but by 19 to 28 in copper, TiN and AuAl₂, and in an earlier test by 38 in VN."}, "notes": ["The spectrum is that of independent particles, without local fields or spin–orbit coupling. The free electrons' damping isn't calculated, but taken as 0.1 eV. The transitions between bands are smeared by 0.1 eV, and their lifetimes, which would smooth peaks and dips, are left out.", "A reflectance is a flat surface's at normal incidence, and the colour is that of its mirror reflection in daylight. They and ε are means over polarisations. The film is free-standing and has that mean ε, and the sunlight is AM1.5G. The sphere is far smaller than the wavelength, and a value for a range is a mean over photon energy. The dip is the lowest clear local minimum from 390 to 750 nm, and its place is only rough.", "The lowest plasmon is taken as the first energy at which ε₁ rises through zero with an ε₂ under 2, or under 5 if that zero is sharp. The strongest peak of energy loss can lie far higher. Over 8 eV ε₁ often grazes zero, so the plasmon can be many eV wide, and another zero could have counted. Its energy hasn't been tested against measurement."], "structure": {"cell": {"a": 4.658, "c": 22.881}, "sites": [["Sc", "6c", 0, 0, 0.1184], ["Sc", "6c", 0, 0, 0.3701], ["Ni", "6c", 0, 0, 0.2434], ["Pd", "3a", 0, 0, 0], ["In", "3b", 0, 0, 0.5]], "relaxed_in": "r²SCAN", "starting_structure": "a calculated one from the Alexandria database"}, "values": {"unscreened_plasma_energy_of_free_electrons_eV": 4.05, "least_unscreened_plasma_energy_over_polarisations_eV": 3.71, "polarisation_of_plasmon_and_onset": "across c", "lowest_plasmon_eV": 12.95, "interband_onset_eV": null, "reflectance_percent": {"450 nm": 42, "550 nm": 42, "633 nm": 40, "650 nm": 40}, "permittivity_at_633_nm": {"ε1": 2.4, "ε2": 11}, "dip_in_reflectance": {"wavelength_nm": 400, "reflectance_percent": 37}, "interband_ε2": {"0.5 eV": 108, "0.75 eV": 37, "1 eV": 16, "1.25 eV": 9.1, "1.5 eV": 6.6, "2 eV": 11, "3 eV": 9.5, "5 eV": 9.5}, "colour_CIELAB": {"L*": 71, "a*": -4, "b*": 0, "C*": 4}, "sunlight_absorbed_by_an_opaque_piece_percent": 43, "daylight_through_a_10_nm_film_percent": 35, "width_of_hyperbolic_range_eV": 0.0, "absorption_of_a_small_sphere_in_water_um2_per_um3": {"400 to 700 nm": 19, "700 to 1350 nm": 11}, "mean_interband_ε2_from_800_to_2500_nm": 27}, "ground_state": {"method": "r²SCAN", "program": "dft", "energy_above_hull_meV_per_atom": 75, "magnetic_order": "none"}, "notes_on_the_results": {"notes": ["The free electrons' plasma energy is 4.05 eV (4.2 across c and 3.7 along c). The plasmon is given for light polarised across c, where the crystal conducts best. That polarisation's ε₁ first rises through zero at 1.69 eV, but with an ε₂ of 7.8 that is too damped to count as a plasmon. The lowest zero that is sharp, or has little loss, is the plasmon at 12.95 eV.", "Up to 8 eV, the mean ε₂ of the transitions between bands has local peaks of 13 at 2.4 eV and 12 at 3.6 eV. For light polarised across c, the ε₂ of the transitions between bands is already over 1 at 0.3 eV, the lowest energy that is looked at, so no onset is given. A clear window, in which it stays under 1 just above the plasmon, is looked for only where the plasmon lies under 5 eV.", "At 633 nm, depending on the polarisation, it reflects 39% across c and 42% along c, a contrast of 3 points.", "Between 0.5 and 5 eV, a small sphere of it in water absorbs with its most prominent peak at 1.56 eV, where its cross-section for each volume is 24 μm² per μm³ and ε is −3.6 + 6.4i for the polarisation that absorbs most. By 5 eV that cross-section has risen further, to 55. The sphere's plasmon needs ε₁ near −3.5 and a small ε₂.", "From 3.66 eV to 3.99 eV, ε₁ is negative for one polarisation and positive for another, and that is the widest of several such stretches. But to count as hyperbolic it has to be larger in size than ε₂ in both, and no such range is 0.05 eV wide. Within that stretch it comes nearest at 3.80 eV, where ε is 1.2 + 11i across c and −0.84 + 10i along c."]}, "run_times": {"this_property": ["r²SCAN single point with independent-particle optics (8 atoms, 500 k-points, 135 bands, k·p interpolation between the k-points): 70 s on 4 vCPUs (AMD EPYC)."]}}